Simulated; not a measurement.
{"formula": "Ba2MnAs2", "space_group": "Ibam", "property": "orbital make-up of the electronic states", "method": {"name": "r²SCAN+rVV10, with Löwdin's projections of the states", "program": "our DFT code", "known_error": "In our tests on 61 crystals, our DFT code and VASP agreed within 0.05 eV on a centre and 1 point on a share nine times in ten, but another choice of orbitals often changes a share by 10 to 60% of itself, and typically moves a centre by 0.1 eV, or by 0.3 for an early metal's d and 0.7 for a metal's p."}, "notes": ["Our DFT code projects the states on free atoms' orbitals, made orthogonal by Löwdin's method, and our own script averages over energy, so counts and shares are approximate.", "A shell's centre is the mean energy of the middle 80% of its filled states, over all its element's atoms, and its marks are the means around their 10% and 90% points. Its count includes its share of the bonds, so a formally empty shell has one too.", "Energies are from the valence-band top, and states are counted down to −12 eV, or −17 for Ba 5p, As 4s and As 4p. A shell may have gaps between its marks, so its centre is a mean and needn't be a level. Weight in a distant band can pull a mark far out, and the centre too.", "The shares of the highest filled and the lowest empty state are means over any states that are degenerate with them. Those within 0.3 eV can differ, since a flatter band nearby can outweigh that state.", "The rest of the states lies in shells that aren't named, such as most elements' outer s, or in no orbital, as between the atoms. Most metals' empty p shells aren't projected on, so their neighbours' counts and shares take in part of that weight.", "The empty d shell of Ba is projected on for the shares, and not for the counts.", "The d shell of Ba is wide enough to take in part of the neighbours' states, so its weight in the filled states can be too high.", "These states are calculated without spin–orbit coupling, which would split Ba 5p.", "The remaining notes are on the crystal's structure and ground state.", "Without a U, the gap in r²SCAN+rVV10 of a compound with moments on an open d shell can be several times too narrow.", "r²SCAN+rVV10 can choose the wrong magnetic order, or give one to a crystal that really has none."], "structure": {"cell": {"a": 6.999, "b": 13.451, "c": 6.474}, "sites": [["Ba", "8j", 0.1846, 0.3579, 0], ["Mn", "4a", 0, 0, 0.25], ["As", "8j", 0.2025, 0.1069, 0]], "relaxed_in": "r²SCAN+rVV10", "starting_structure": "a calculated one from the Alexandria database"}, "values": {"filled_shells": {"Ba 5p": {"electrons_per_atom": 6.0, "centre_eV": -13.32, "lower_mark_eV": -13.6, "upper_mark_eV": -12.8}, "Mn 3d": {"electrons_per_atom": 5.5, "centre_eV": -2.75, "lower_mark_eV": -3.4, "upper_mark_eV": -0.8}, "As 4s": {"electrons_per_atom": 1.8, "centre_eV": -9.65, "lower_mark_eV": -10.5, "upper_mark_eV": -8.4}, "As 4p": {"electrons_per_atom": 4.8, "centre_eV": -1.58, "lower_mark_eV": -3.3, "upper_mark_eV": -0.4}}, "shares_within_0.3_eV_of_the_valence_band_top_percent": {"As 4p": 63, "Mn 3d": 19, "Ba 5d": 14, "the rest": 4}, "shares_within_0.3_eV_of_the_conduction_band_bottom_percent": {"Ba 5d": 81, "Mn 3d": 9, "As 4p": 6, "the rest": 4}, "shares_of_the_highest_filled_state_percent": {"As 4p": 85, "Mn 3d": 8, "Ba 5d": 1, "the rest": 5}, "shares_of_the_lowest_empty_state_percent": {"Ba 5d": 84, "Mn 3d": 9, "As 4p": 4, "the rest": 3}}, "ground_state": {"method": "r²SCAN+rVV10", "program": "our DFT code", "energy_above_hull_meV_per_atom": 0, "magnetic_order": "antiferromagnetic"}, "notes_on_the_results": {"notes": ["The highest energy at which Ba 5p holds most of the states is −13.07 eV, and the next band begins 2.65 eV above that."]}, "run_times": {"this_property": ["Our DFT code, r²SCAN+rVV10 single point with density of states, 2 runs (20 atoms, 5×5×5 k-mesh, 10×10×10 k-mesh for the density of states, spin-polarised): 4.1 to 4.5 min each on 16 vCPUs (AMD EPYC).", "Of these, the runs added for the analysis of the shells (methods run: r²SCAN+rVV10) used 72 vCPU-minutes.", "Of these, the runs added for the analysis of the band edges (methods run: r²SCAN+rVV10) used 66 vCPU-minutes.", "A calculation may also rest on runs that weren't added for it."]}}